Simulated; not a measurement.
{"formula": "MoRh5", "space_group": "Cmmm", "property": "optical response and colour of a metal", "method": {"name": "r²SCAN", "program": "dft", "known_error": "In our tests on 21 metals, its reflectance near 633 nm missed the measured one by 4 percentage points in the median, but by 19 to 28 in copper, TiN and AuAl₂, and in an earlier test by 38 in VN."}, "notes": ["The spectrum is that of independent particles, without local fields or spin–orbit coupling. The free electrons' damping isn't calculated, but taken as 0.1 eV. The transitions between bands are smeared by 0.1 eV, and their lifetimes, which would smooth peaks and dips, are left out.", "A reflectance is a flat surface's at normal incidence, and the colour is that of its mirror reflection in daylight. They and ε are means over polarisations. The film is free-standing and has that mean ε, and the sunlight is AM1.5G. The sphere is far smaller than the wavelength, and a value for a range is a mean over photon energy.", "The lowest plasmon is taken as the first energy at which ε₁ rises through zero with an ε₂ under 2, or under 5 if that zero is sharp. The strongest peak of energy loss can lie far higher. Over 8 eV ε₁ often grazes zero, so the plasmon can be many eV wide, and another zero could have counted. Its energy hasn't been tested against measurement."], "structure": {"cell": {"a": 3.824, "b": 11.385, "c": 3.848}, "sites": [["Mo", "2a", 0, 0, 0], ["Rh", "2c", 0.5, 0, 0.5], ["Rh", "4i", 0, 0.3397, 0], ["Rh", "4j", 0, 0.1654, 0.5]], "relaxed_in": "r²SCAN", "starting_structure": "a calculated one from the Alexandria database"}, "values": {"unscreened_plasma_energy_of_free_electrons_eV": 5.57, "least_unscreened_plasma_energy_over_polarisations_eV": 4.79, "polarisation_of_plasmon_and_onset": "along c", "lowest_plasmon_eV": 9.52, "interband_onset_eV": null, "reflectance_percent": {"450 nm": 73, "550 nm": 75, "633 nm": 76, "650 nm": 76}, "permittivity_at_633_nm": {"ε1": -25, "ε2": 49}, "interband_ε2": {"0.5 eV": 177, "0.75 eV": 122, "1 eV": 92, "1.25 eV": 84, "1.5 eV": 71, "2 eV": 47, "3 eV": 25, "5 eV": 5.4}, "plasmonic_quality_−ε1/ε2_at_633_nm": 0.51, "colour_CIELAB": {"L*": 89, "a*": 0, "b*": 2, "C*": 2}, "sunlight_absorbed_by_an_opaque_piece_percent": 24, "daylight_through_a_10_nm_film_percent": 7, "width_of_hyperbolic_range_eV": 0.0, "absorption_of_a_small_sphere_in_water_um2_per_um3": {"400 to 700 nm": 6.2, "700 to 1350 nm": 1.8}, "mean_interband_ε2_from_800_to_2500_nm": 103}, "ground_state": {"method": "r²SCAN", "program": "dft", "energy_above_hull_meV_per_atom": 8, "magnetic_order": "none"}, "notes_on_the_results": {"notes": ["The free electrons' plasma energy is 5.57 eV (5.6 along a, 4.8 along b and 6.2 along c). The plasmon is given for light polarised along c, where the crystal conducts best. With the transitions between bands, the lowest plasmon lies at 9.52 eV, where that polarisation's ε₁ rises through zero and ε₂, with the free electrons' part, is 1.1.", "For light polarised along c, the ε₂ of the transitions between bands is already over 1 at 0.3 eV, the lowest energy that is looked at, so no onset is given. A clear window, in which it stays under 1 just above the plasmon, is looked for only where the plasmon lies under 5 eV.", "The absorption of a small sphere of it in water has no strong, clear peak between 0.5 and 5 eV, but rises to 54 μm² per μm³ by 5 eV. The sphere's plasmon needs ε₁ near −3.5 and a small ε₂.", "From 0.38 eV to 0.70 eV, ε₁ is negative for one polarisation and positive for another, and that is the widest of several such stretches. But to count as hyperbolic it has to be larger in size than ε₂ in both, and no such range is 0.05 eV wide. Within that stretch it comes nearest at 0.48 eV, where ε is −58 + 203i along a, 28 + 197i along b and −165 + 228i along c."]}, "run_times": {"this_property": ["r²SCAN single point with independent-particle optics (6 atoms, 672 k-points, 336-point k-mesh for the optics, 109 bands, k·p interpolation between the k-points): 75 s on 4 vCPUs (Intel Xeon)."]}}